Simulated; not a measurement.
{"formula": "Ba2MnTaO6", "space_group": "C2/c", "property": "refractive index and optical absorption", "method": {"name": "r²SCAN+U by independent particles, moved to HSE06's gap, without excitons, local fields, phonons or spin–orbit coupling", "program": "dft", "known_error": "We have no test on magnets, and in our tests on 54 other crystals with direct gaps over 1.2 eV, it missed the refractive index measured below the gap by 3% on average."}, "notes": ["The onsets share the error of HSE06's gap. In our tests on 44 magnetic insulators of 3d metals, HSE06 missed the measured gap, mostly an edge of absorption, by 0.7 eV on average, and was usually too wide.", "The remaining notes are on the crystal's structure and ground state.", "In our tests on oxides, the gap in r²SCAN with a U missed measured ones by 0.5 eV on average, and was about as often too wide as too narrow.", "r²SCAN+U can choose the wrong magnetic order, or give one to a crystal that really has none."], "caution": "Some of these results are doubtful; see the notes after them.", "structure": {"cell": {"a": 9.826, "b": 5.825, "c": 9.851, "beta": 107.7}, "sites": [["Ba", "8f", 0.1249, 0.2402, 0.6254], ["Mn", "4c", 0.25, 0.25, 0], ["Ta", "4e", 0, 0.2641, 0.25], ["O", "8f", 0.1187, 0.0352, 0.3702], ["O", "8f", 0.1259, 0.4798, 0.8723], ["O", "8f", 0.1262, 0.2676, 0.1236]], "relaxed_in": "r²SCAN+U (U = 1.7 eV on Mn)", "starting_structure": "a calculated one from the Alexandria database"}, "values": {"refractive_index_at_long_wavelengths": 2.18, "electronic_permittivity": 4.77, "refractive_index_at_589_nm": 2.3, "refractive_index_at_589_nm_by_polarisation": {"at 34° from a": 2.27, "along b": 2.29, "at 52° from c": 2.33}, "birefringence_at_long_wavelengths": 0.025, "birefringence_at_589_nm": 0.059, "abbe_number": null, "onset_of_direct_absorption_at_1_per_μm_eV": 2.77, "onset_above_band_gap_eV": 0.1, "onset_of_direct_absorption_at_10_per_μm_eV": 3.1, "direct_absorption_at_589_nm_per_μm": 0, "efficiency_of_an_ideal_solar_cell_0.5_μm_thick_by_direct_absorption_percent": 7.6}, "ground_state": {"method": "r²SCAN+U", "program": "dft", "energy_above_hull_meV_per_atom": 4, "magnetic_order": "antiferromagnetic"}, "notes_on_the_results": {"notes": ["Every transition is moved up by 1.49 eV, which makes the least direct gap 2.68 eV, as in HSE06. That is also its band gap, to within 0.02 eV.", "The transition across r²SCAN+U's least direct gap is forbidden or nearly so: its Kane energy 2|p|²/m is under 0.01 eV. The first transition at that point whose mean Kane energy is 1 eV or more lies 1.84 eV higher.", "Some polarisation reaches 1 per μm at 2.75 eV, and at 3.07 eV all of them do, a spread of 0.32 eV. The first polarisation lies at 54° from c and the last at 34° from c, 88° apart.", "Up to 10 eV, the mean ε₂, smoothed by 0.1 eV, has peaks of 3.5 at 3.3 eV, 1.4 at 4.5 eV and 6.1 at 7.5 eV.", "The mean index rises by 0.1329 from 656 to 486 nm, for an Abbe number of 9.8, which doesn't count, since the crystal absorbs at or near those wavelengths.", "Sunlight (AM1.5G) offers 4.3 mA/cm² above the band gap of 2.67 eV, of which a film 500 nm thick on a mirror, with no reflection at its front, absorbs 3.5. With only the radiative loss of a perfect absorber with that gap, a film's efficiency would be 7.6%. That is as uncertain as the absorption near the edge.", "The shift exceeds the gap that it corrects, so the strength of the absorption near the edge is uncertain. Where that absorption is strong, the index is uncertain too, even at long wavelengths. In a magnet one shift for all transitions is crude, and those within an ion's own shell, which colour many such crystals, are missing."]}, "run_times": {"this_property": ["HSE06 single point with band energies (40 atoms, 18 k-points, bands at 7 k-points, spin-polarised): 57 s on 32 vCPUs (AMD EPYC).", "r²SCAN+U single point with independent-particle optics (40 atoms, 96 k-points, 365 bands, k·p interpolation between the k-points, spin-polarised): 4.9 min on 16 vCPUs (AMD EPYC).", "r²SCAN+U single point with independent-particle optics (40 atoms, 96 k-points, 1 k-point for the optics, 131 empty bands, spin-polarised): 2.5 min on 16 vCPUs (AMD EPYC).", "Together these used 2.5 vCPU-hours."]}}